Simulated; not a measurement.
{"formula": "Cs2ScU3O12", "space_group": "R-3m", "property": "Bader charges", "method": {"name": "r²SCAN, with Bader's analysis of the density", "program": "our DFT code", "known_error": "In our tests on over 100 crystals, our DFT code's and VASP's mean charges of an element differed by 0.01 e in the median, and by about 0.3 e at most, in perchlorates, where our DFT code's match a calculation with all the electrons."}, "notes": ["A Bader charge is not an oxidation state: in a salt it's usually smaller, and in an alloy it also counts how the atoms share the space.", "Our own script averages the atoms' charges, and gives any maximum of the density on a bond between two like atoms of a non-metal or metalloid to those atoms.", "Electrons between the atoms, as in an electride, count as an atom's unless the density has a maximum there.", "The values leave out spin–orbit coupling."], "caution": "The crystal's structure or ground state is in some doubt; see the notes after the results.", "values": {"mean_charges_e": {"Cs": 0.92, "Sc": 2.16, "U": 3.03, "O": -1.09}, "mean_basin_volumes_Å3": {"Cs": 40.8, "Sc": 8.4, "U": 14.2, "O": 16.7}}, "structure": {"cell": {"a": 7.982, "c": 18.169}, "sites": [["Cs", "6c", 0, 0, 0.3746], ["Sc", "3a", 0, 0, 0], ["U", "9d", 0.5, 0, 0.5], ["O", "18h", 0.1257, 0.8743, 0.9358], ["O", "18h", 0.1267, 0.8733, 0.1903]], "relaxed_in": "r²SCAN", "starting_structure": "a calculated one from the Alexandria database"}, "ground_state": {"method": "r²SCAN", "program": "our DFT code", "energy_above_hull_meV_per_atom": 51, "magnetic_order": "none"}, "notes_on_the_results": {"notes": ["The remaining notes are on the crystal's structure and ground state.", "The ground state's Fermi level lies about 0.2 eV below a gap of about 2.0 eV, with 1 hole between them for every 18 atoms.", "By the formula's charges, its anions' p bands have holes, which r²SCAN tends to spread too far. A real crystal would probably trap those, on single anions or between two, and so have a gap."]}, "run_times": {"this_property": ["Our DFT code, r²SCAN single point with Bader charges (18 atoms, 7×7×7 k-mesh): 36 s on 16 vCPUs (Intel Xeon)."]}}